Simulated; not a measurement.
{"formula": "Co2FeF8", "space_group": "Fmm2", "property": "Bader charges", "method": {"name": "r²SCAN+U (U = 2.3 eV on Co and 2.5 eV on Fe), with Bader's analysis of the density", "program": "our DFT code", "known_error": "In our tests on over 100 crystals, our DFT code's and VASP's mean charges of an element differed by 0.01 e in the median, and by about 0.3 e at most, in perchlorates, where our DFT code's match a calculation with all the electrons."}, "notes": ["Sites are numbered by element in the order of the structure's list, and are given only where an element's atoms differ by 0.05 e or more.", "A Bader charge is not an oxidation state: in a salt it's usually smaller, and in an alloy it also counts how the atoms share the space.", "Our own script averages the atoms' charges, and gives any maximum of the density on a bond between two like atoms of a non-metal or metalloid to those atoms.", "The remaining notes are on the crystal's structure and ground state.", "In our tests on five chlorides and bromides, the gap in r²SCAN with a U was up to 1.5 eV too narrow. We have tested no fluoride, whose gap may be several eV too narrow.", "r²SCAN+U can choose the wrong magnetic order, or give one to a crystal that really has none.", "With a U, an order of the d orbitals can distort a crystal far more than it really does."], "structure": {"cell": {"a": 6.49, "b": 6.65, "c": 11.134}, "sites": [["Co", "4a", 0, 0, 0], ["Co", "4a", 0, 0, 0.3407], ["Fe", "4a", 0, 0, 0.6459], ["F", "8c", 0, 0.2098, 0.1235], ["F", "8c", 0, 0.2122, 0.8904], ["F", "8d", 0.1998, 0, 0.5039], ["F", "8d", 0.2332, 0, 0.7466]], "relaxed_in": "r²SCAN+U (U = 2.3 eV on Co and 2.5 eV on Fe)", "starting_structure": "a calculated one from the Open Quantum Materials Database"}, "values": {"mean_charges_e": {"Co": 1.81, "Fe": 2.16, "F": -0.72}, "charges_of_unlike_sites_e": {"Co1": 2.01, "Co2": 1.61}, "mean_basin_volumes_Å3": {"Co": 8.2, "Fe": 7.4, "F": 12.0}}, "ground_state": {"method": "r²SCAN+U", "program": "our DFT code", "energy_above_hull_meV_per_atom": 62, "magnetic_order": "antiferromagnetic"}, "notes_on_the_results": {"notes": ["The remaining notes are on the crystal's structure and ground state.", "The crystal's relaxation began in space group I-4 with 11 atoms in the primitive cell, and didn't keep that symmetry."]}, "run_times": {"this_property": ["Our DFT code, r²SCAN+U single point with Bader charges (22 atoms, 180 k-points, spin-polarised): 43 s on 16 vCPUs (AMD EPYC)."]}}